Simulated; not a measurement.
{"series": "CH3CH(CH2)CH3* → CH3C(CH2)CH3* + H* (CH3CH(CH2)CH3 is isobutyl, C4H9) on Al₃Ta(110)", "what_changes": "the layer that covers the face", "about": "These values are gathered from the members' own records, and the series may have further members that aren't given here. A pair of members is compared in the methods that have both. The methods disagree on it if two put it in opposite orders, each by more than any stated margin, and it's otherwise too close to tell if one is within that margin. Signs are counted likewise. A percentage is null where the mean size is within the margin. Agreement between methods doesn't show that they're right.", "quantities": [{"quantity": "the top above the reactants, in eV", "methods_and_checks": ["Plane-wave PAW DFT. rev-vdW-DF2 made the structures and vibrations, from starts that learned potentials proposed, and r²SCAN+rVV10, optB88-vdW and RPBE are single points on those structures. optB88-vdW is close kin to rev-vdW-DF2, so their agreement shows little. RPBE has no dispersion, so it binds large fragments too weakly, to the slab and to each other. A star marks what is adsorbed. Energies are electronic, with no zero-point energy unless they say so. PET-MAD ran with D3 dispersion. A covered cell keeps its whole layer, and no barrier to getting through that is counted. Against 15 barriers of small molecules on Ru, Rh, Ir and NiAl, derived from measurements (three are those of functionals that match molecular beams, one of them RPBE), the mean absolute error was 0.41 eV (46% of the mean size) in rev-vdW-DF2, 0.50 (55%) in r²SCAN+rVV10, 0.35 (39%) in optB88-vdW and 0.16 (18%) in RPBE. On average rev-vdW-DF2 put the 7 from the gas 0.56 eV (77%) too low, the 5 splittings on the surface 0.29 eV (31%) too low and the 3 recombinations 0.28 eV (22%) too high. In rev-vdW-DF2, 29 differences between them of over 0.2 eV (0.87 on average) were 58% off, and 86% had the right sign. So rev-vdW-DF2 missed our pass mark (0.2 eV and 25%, with differences under 50% off and 85% right in sign). RPBE met it. Trends between faces are barely tested. No measured case had a halogen, a precursor or a large ligand, or was on Mo or a silicide. That check is of clean faces. Among spectators only two values were checked, water's binding among O on Ru and CO's barrier to burning among O on Rh (with 0.44 of a layer, against the measured 0.5), and the mean absolute error was 0.18 eV (20% of the mean size) in rev-vdW-DF2, 0.33 (37%) in r²SCAN+rVV10, 0.18 (21%) in optB88-vdW and 0.27 (30%) in RPBE. These are too few for a pass."], "members": [{"member": "none", "rev-vdW-DF2": 0.95, "r²SCAN+rVV10": 1.0, "optB88-vdW": 0.94, "RPBE": 1.02}, {"member": "Al*, 24 in the cell, or 17.2 a nm²", "note": "Its own record lists doubts.", "rev-vdW-DF2": 1.06, "r²SCAN+rVV10": 0.92, "optB88-vdW": 1.12, "RPBE": 1.19}], "agreement": {"margin": 0.05, "all methods but RPBE": {"on_each_member's_sign": {"agree": 2, "disagree": 0}, "on_each_pair's_order": {"agree": 0, "disagree": 1}}, "all methods": {"on_each_member's_sign": {"agree": 2, "disagree": 0}, "on_each_pair's_order": {"agree": 0, "disagree": 1}}, "r²SCAN+rVV10 against rev-vdW-DF2": {"on_each_member's_sign": {"agree": 2, "disagree": 0}, "on_each_pair's_order": {"agree": 0, "disagree": 1}, "mean_difference": -0.045, "mean_absolute_difference_as_percent_of_the_mean_size": 9.5, "mean_absolute_difference_in_changes_between_members_as_percent_of_their_mean_size": 172.7}, "optB88-vdW against rev-vdW-DF2": {"on_each_member's_sign": {"agree": 2, "disagree": 0}, "on_each_pair's_order": {"agree": 1, "disagree": 0}, "mean_difference": 0.025, "mean_absolute_difference_as_percent_of_the_mean_size": 3.5, "mean_absolute_difference_in_changes_between_members_as_percent_of_their_mean_size": 63.6}, "RPBE against rev-vdW-DF2": {"on_each_member's_sign": {"agree": 2, "disagree": 0}, "on_each_pair's_order": {"agree": 1, "disagree": 0}, "mean_difference": 0.1, "mean_absolute_difference_as_percent_of_the_mean_size": 10.0, "mean_absolute_difference_in_changes_between_members_as_percent_of_their_mean_size": 54.5}}}]}